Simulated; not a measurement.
{"material": "Pm-3m TbZn(110) on P6/mmm BaAg₅(11-21)", "family": "joints between two conductors", "design": {"substrate": "BaAg5", "film": "TbZn", "fit": 1}, "method": "One abrupt interface between two stoichiometric slabs in vacuum, at 0 K, with the film strained to the substrate. Indices are on the axes of each space group's standard setting. Each crystal was relaxed beforehand in r²SCAN+rVV10 in VASP. The learned potential PET-MAD ranked its faces and endings, and with D3 chose the arrangement, and but for magnetic metals and some other magnets set the film's thinning and inner displacements and each slab's far face, which DFT holds as they are. r²SCAN+rVV10 in our DFT code (PAW, 480 eV, dipole correction) relaxed up to 6 Å on each side of the interface, and the same atoms of each slab alone, for up to three pairs of endings. The values are those of the pair with the highest work of separation less the cost of its two cuts, which is the potential's less what the bare slabs gain in DFT.", "check_against_measurements": {"summary": "The works were compared with published values for 30 pairs. The 6 pairs of solid elements, whose values rest on estimated surface energies, were 0.27 J/m² off (root mean square), but the 24 of a metal on a carbide, nitride or boride, mostly measured as liquid drops and then raised by 28% (the median by which the solid metals' calculated surface energies exceed their liquids' measured surface tensions), were 1.3 J/m² too high on average, and their differences hardly beat predicting none (1.15 against 1.26 J/m²). The work functions of 41 faces, nearly all of elements, were 0.31 eV off, and 0.11 eV too low on average. Works between other compounds, and the distance, are unchecked. About a fifth of the library was added after this comparison: most of its magnets, ordered alloys and semimetals, every crystal of over 24 atoms, and those with Pr, Nd or a noble gas.", "properties": {"work of separation": {"bar": "missed, with an error in a change of 1.18 J/m², against a bar of 0.45 and 1.44 for predicting no change", "least_change_taken_as_resolved": "1.45 J/m²"}, "contact potential": {"bar": "missed, with an error in a change of 0.41 eV, against a bar of 0.30 and 0.82 for predicting no change", "least_change_taken_as_resolved": "0.45 eV"}}}, "known_limit": "Where our DFT code holds a lanthanide's 4f shell in the core, it uses pslibrary's PAW files with an added f projector. That projector was set by agreement with VASP, so a repeat in VASP isn't wholly independent.", "warnings": ["The 4f electrons of Tb are held in the core, as for a trivalent atom, by pslibrary's PAW files with an added f projector that was set by agreement with VASP.", "Nothing tests how far the two crystals would react in time, or whether this interface could be grown. Other faces, endings or oxygen contents can give very different values."], "substrate": {"formula": "BaAg5", "space_group": "P6/mmm", "lattice_lengths_A": [5.825, 5.825, 4.541], "face": "(11-21)", "cells_in_the_ending": 1, "outer_planes_before_relaxing": "Ag, BaAg₄ at 1.2 Å, Ag at 2.5 Å", "on_the_relaxed_bare_face": "each element's outermost atom lies at a depth of 0.0 Å for Ag and 0.6 Å for Ba", "bare_work_function_eV": 3.35}, "film": {"formula": "TbZn", "space_group": "Pm-3m", "lattice_lengths_A": [3.546, 3.546, 3.546], "face": "(110)", "cells_in_the_ending": 1, "outer_planes_before_relaxing": "TbZn, TbZn at 2.5 Å", "on_the_relaxed_bare_face": "each element's outermost atom lies at a depth of 0.0 Å for Tb and 0.0 Å for Zn", "note": "The lattice lengths are the unstrained crystal's, and the bare levels the strained film's.", "bare_work_function_eV": 3.67}, "fit": "6 cells of TbZn(110) on 2 of BaAg₅(11-21), with [1-10] along [1-100], in 108.8 Å² and 120 atoms; the film is strained by +1.4% and +0.6% in the plane and −0.7% along its normal", "values": {"work_of_separation_J_per_m2": 1.79, "shortest_distance_across_A": 2.48, "contact_potential_eV": 0.32}, "standard_errors": {"work_of_separation_J_per_m2": 0.02, "contact_potential_eV": 0.01, "shortest_distance_across_A": 0.05}, "definitions": {"work_of_separation_J_per_m2": "The energy to part the interface into two relaxed slabs, with the film still strained.", "shortest_distance_across_A": "The shortest distance between an atom of the substrate and one of the film.", "contact_potential_eV": "The film's work function less the substrate's, on the bare faces that join.", "standard_errors": "Rough allowances for tied endings, a field in a slab, charge in r²SCAN's bands or a semimetal's gap on the k-mesh. They aren't statistical, and leave out the method's own error."}, "search": ["the learned potential PET-MAD, with D3's dispersion, relaxed 32 placings of 2 pairs of endings, and has a work of separation of 1.88 J/m² for this one", "BaAg₅ ends, before relaxing and in one cell of its face, in Ag, BaAg₄ at 1.2 Å, Ag at 2.5 Å", "TbZn ends, before relaxing and in one cell of its face, in TbZn, TbZn at 2.5 Å", "the potential has no spin, and was given Y in place of Tb"], "other_endings": ["in the same DFT with BaAg₅ ending in BaAg₄, Ag at 1.2 Å, BaAg₄ at 2.5 Å, which ranks 0.05 J/m² behind: contact potential +0.34 eV and work of separation 1.74 J/m², with a bare work function of 3.33 eV for BaAg₅ and Zn–Ag nearest across (its joined cell's furthest atom, of Ba, moved 0.58 Å)", "another pair of endings ties with the first, in this ranking or in the potential's alone, so its values could have come first"], "bonding": "shortest distance across 2.48 Å (Zn–Ag, the film's atom first); contacts within 1.17 times their covalent radii and 0.7 Å of both atoms' shortest: Zn–Ag 7.3 per nm² at 2.48–3.04 Å, Tb–Ag 11.0 per nm² at 2.96–3.18 Å, Zn–Ba 2.8 per nm² at 3.31–3.68 Å", "structure": {"cell_A": [[6.891, 7.369, 0.0], [-7.88, 7.369, 0.0], [0.0, 0.0, 35.84]], "symbols": "Ba Ag Ag Ag Ag Ag Ba Ag Ag Ag Ag Ag Ba Ag Ag Ag Ag Ag Ba Ag Ag Ag Ag Ag Ba Ag Ag Ag Ag Ag Ba Ag Ag Ag Ag Ag Ba Ag Ag Ag Ag Ag Ba Ag Ag Ag Ag Ag Ba Ag Ag Ag Ag Ag Ba Ag Ag Ag Ag Ag Tb Zn Tb Zn Tb Zn Tb Zn Tb Zn Tb Zn Tb Zn Tb Zn Tb Zn Tb Zn Tb Zn Tb Zn Tb Zn Tb Zn Tb Zn Tb Zn Tb Zn Tb Zn Tb Zn Tb Zn Tb Zn Tb Zn Tb Zn Tb Zn Tb Zn Tb Zn Tb Zn Tb Zn Tb Zn Tb Zn", "substrate_atoms": 60, "positions_from_the_learned_potential_A": [[-2.3, 9.05, 6.59], [2.8, 6.42, 6.76], [0.67, 4.14, 6.76], [-2.52, 12.69, 6.84], [-5.94, 9.03, 6.84], [0.29, 6.64, 7.97], [2.82, 4.26, 9.21], [0.47, 1.77, 9.21], [5.15, 6.78, 9.21], [-4.8, 7.95, 9.19], [-1.36, 11.63, 9.19], [-2.56, 9.3, 10.39], [0.0, 6.91, 11.64], [-2.79, 11.82, 11.64], [-5.09, 9.36, 11.64], [0.25, 3.22, 11.64], [3.69, 6.91, 11.64], [2.57, 4.5, 12.85], [-2.81, 9.54, 14.21], [2.23, 7.08, 13.94], [-0.01, 4.67, 13.94], [4.8, 5.93, 14.18], [1.3, 2.18, 14.19], [-0.21, 7.1, 15.27], [2.33, 4.73, 16.39], [-0.23, 2.23, 16.82], [4.65, 7.45, 16.81], [-5.45, 8.39, 16.71], [-1.86, 12.24, 16.7], [-3.05, 9.76, 17.55], [5.09, 9.05, 6.59], [-4.58, 6.42, 6.76], [0.18, 11.51, 6.76], [-2.02, 5.32, 6.84], [1.44, 9.03, 6.84], [-0.21, 14.0, 7.97], [2.33, 11.63, 9.21], [-0.03, 9.14, 9.21], [-2.23, 6.78, 9.21], [2.58, 7.95, 9.19], [-0.87, 4.26, 9.19], [4.82, 9.3, 10.39], [-7.39, 6.91, 11.64], [-2.3, 4.45, 11.64], [2.3, 9.36, 11.64], [-0.25, 10.59, 11.64], [-3.69, 6.91, 11.64], [2.02, 11.92, 12.84], [-2.3, 2.15, 14.09], [-5.15, 7.16, 14.05], [-0.6, 12.04, 14.03], [-2.6, 5.95, 14.07], [0.78, 9.57, 14.07], [-0.79, 14.55, 15.4], [1.68, 12.23, 16.38], [-0.38, 9.41, 16.81], [-2.56, 7.12, 16.77], [2.15, 8.49, 16.26], [-1.43, 4.67, 16.26], [-2.99, 2.8, 17.67], [4.63, 6.03, 29.25], [-1.85, 1.73, 29.2], [-0.53, 0.5, 26.77], [3.33, 7.26, 26.82], [4.63, 6.03, 24.3], [-1.85, 1.74, 24.3], [-0.46, 0.44, 21.79], [3.3, 7.27, 21.73], [4.61, 5.92, 19.33], [-1.58, 1.5, 19.35], [1.19, 2.35, 29.25], [1.6, 5.42, 29.2], [2.91, 4.19, 26.77], [-0.12, 3.58, 26.82], [1.19, 2.35, 24.3], [1.6, 5.42, 24.3], [2.85, 4.25, 21.98], [-0.12, 3.6, 21.73], [1.32, 2.4, 19.34], [1.62, 5.41, 19.58], [2.01, 8.49, 29.25], [-4.47, 4.19, 29.2], [-3.16, 2.96, 26.77], [0.7, 9.72, 26.82], [2.01, 8.49, 24.3], [-4.47, 4.19, 24.3], [-3.08, 2.89, 21.76], [0.78, 9.77, 21.73], [1.94, 8.43, 19.19], [-4.46, 4.18, 19.52], [-1.44, 4.81, 29.25], [-1.03, 7.88, 29.2], [0.29, 6.65, 26.77], [-2.75, 6.04, 26.82], [-1.44, 4.81, 24.3], [-1.03, 7.88, 24.3], [0.22, 6.71, 21.78], [-2.8, 5.94, 21.73], [-1.38, 4.87, 19.19], [-1.12, 7.96, 19.14], [-0.62, 10.95, 29.25], [-7.1, 6.65, 29.2], [-5.79, 5.42, 26.77], [-1.93, 12.18, 26.82], [-0.62, 10.95, 24.3], [-7.1, 6.65, 24.3], [-5.82, 5.45, 21.77], [-1.99, 12.1, 21.8], [-0.67, 11.02, 19.3], [-7.26, 6.81, 18.87], [-4.06, 7.26, 29.25], [-3.66, 10.33, 29.2], [-2.34, 9.1, 26.77], [-5.37, 8.49, 26.82], [-4.06, 7.26, 24.3], [-3.65, 10.33, 24.3], [-2.28, 9.05, 21.85], [-5.31, 8.56, 21.8], [-4.14, 7.31, 19.3], [-3.74, 10.42, 19.83]], "relaxed_positions_A": [[-2.3, 9.05, 6.59], [2.8, 6.42, 6.76], [0.67, 4.14, 6.76], [-2.52, 12.69, 6.84], [-5.94, 9.03, 6.84], [0.29, 6.64, 7.97], [2.82, 4.26, 9.21], [0.47, 1.77, 9.21], [5.15, 6.78, 9.21], [-4.8, 7.95, 9.19], [-1.36, 11.63, 9.19], [-2.56, 9.3, 10.39], [0.0, 6.91, 11.64], [-2.79, 11.82, 11.64], [-5.09, 9.36, 11.64], [0.25, 3.22, 11.64], [3.69, 6.91, 11.64], [2.58, 4.5, 12.86], [-2.8, 9.52, 14.19], [2.25, 7.06, 13.96], [0.0, 4.65, 13.96], [4.81, 5.92, 14.17], [1.31, 2.17, 14.17], [-0.22, 7.11, 15.21], [2.37, 4.7, 16.44], [-0.22, 2.23, 16.8], [4.65, 7.44, 16.8], [-5.46, 8.38, 16.71], [-1.84, 12.26, 16.71], [-3.02, 9.74, 17.53], [5.09, 9.05, 6.59], [-4.58, 6.42, 6.76], [0.18, 11.51, 6.76], [-2.02, 5.32, 6.84], [1.44, 9.03, 6.84], [-0.21, 14.0, 7.97], [2.33, 11.63, 9.21], [-0.03, 9.14, 9.21], [-2.23, 6.78, 9.21], [2.58, 7.95, 9.19], [-0.87, 4.26, 9.19], [4.82, 9.3, 10.39], [-7.39, 6.91, 11.64], [-2.3, 4.45, 11.64], [2.3, 9.36, 11.64], [-0.25, 10.59, 11.64], [-3.69, 6.91, 11.64], [2.01, 11.93, 12.84], [-2.3, 2.16, 14.11], [-5.14, 7.16, 14.06], [-0.59, 12.02, 14.06], [-2.58, 5.94, 14.06], [0.79, 9.55, 14.06], [-0.79, 14.56, 15.36], [1.7, 12.22, 16.41], [-0.36, 9.42, 16.79], [-2.53, 7.1, 16.78], [2.13, 8.47, 16.28], [-1.41, 4.68, 16.28], [-2.97, 2.78, 17.66], [4.64, 6.03, 29.22], [-1.84, 1.73, 29.17], [-0.53, 0.5, 26.75], [3.33, 7.26, 26.8], [4.64, 6.03, 24.27], [-1.84, 1.73, 24.27], [-0.47, 0.44, 21.81], [3.29, 7.24, 21.72], [4.65, 5.94, 19.37], [-1.61, 1.52, 19.39], [1.19, 2.34, 29.22], [1.6, 5.41, 29.17], [2.92, 4.18, 26.75], [-0.11, 3.57, 26.8], [1.2, 2.34, 24.27], [1.6, 5.41, 24.27], [2.86, 4.24, 21.97], [-0.11, 3.61, 21.72], [1.28, 2.34, 19.37], [1.64, 5.38, 19.6], [2.01, 8.48, 29.22], [-4.47, 4.18, 29.17], [-3.15, 2.95, 26.75], [0.7, 9.71, 26.8], [2.01, 8.48, 24.27], [-4.47, 4.18, 24.27], [-3.07, 2.88, 21.79], [0.8, 9.8, 21.73], [1.97, 8.42, 19.24], [-4.43, 4.15, 19.56], [-1.43, 4.8, 29.22], [-1.02, 7.87, 29.17], [0.29, 6.64, 26.75], [-2.74, 6.03, 26.8], [-1.43, 4.8, 24.27], [-1.02, 7.87, 24.27], [0.22, 6.71, 21.78], [-2.83, 5.92, 21.73], [-1.37, 4.84, 19.24], [-1.11, 7.95, 19.08], [-0.61, 10.94, 29.22], [-7.1, 6.64, 29.17], [-5.78, 5.41, 26.75], [-1.92, 12.17, 26.8], [-0.61, 10.94, 24.27], [-7.09, 6.64, 24.27], [-5.83, 5.46, 21.76], [-2.01, 12.06, 21.79], [-0.67, 11.0, 19.3], [-7.22, 6.76, 18.82], [-4.06, 7.25, 29.22], [-3.65, 10.32, 29.17], [-2.33, 9.09, 26.75], [-5.37, 8.48, 26.8], [-4.06, 7.25, 24.27], [-3.65, 10.32, 24.27], [-2.26, 9.02, 21.83], [-5.27, 8.57, 21.79], [-4.13, 7.3, 19.3], [-3.74, 10.41, 19.8]], "largest_force_eV_per_A": 0.018}, "run_times": ["structure search with the learned potential PET-MAD and D3 (120 atoms): 243 s on 16 vCPUs (AMD EPYC).", "r²SCAN+rVV10 relaxation of a slab in our DFT code, 5 runs (60 to 120 atoms): 70 to 401 s each on 16 vCPUs (AMD EPYC).", "r²SCAN+rVV10 single point of a slab in our DFT code, 5 runs (60 to 120 atoms): 82 to 502 s each on 16 vCPUs (AMD EPYC, Intel Xeon)."]}